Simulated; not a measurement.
{"series": "Core levels after adsorption of compounds of Al on AlN(10-10), with one NH₂ on each top Al and one H on each top N", "what_changes": "the ligands", "about": "These values are gathered from the members' own records, and the series may have further members that aren't given here. A pair of members is compared in the methods that have both. The methods disagree on it if two put it in opposite orders, each by more than any stated margin, and it's otherwise too close to tell if one is within that margin. Signs are counted likewise. A percentage is null where the mean size is within the margin. Agreement between methods doesn't show that they're right.", "quantities": [{"quantity": "Al 2p3/2 binding energy from the clean face's vacuum level, in eV", "methods_and_checks": ["Plane-wave PAW DFT in VASP 6.6.1, as the difference of total energies with and without a core hole, corrected on a surface for the hole's periodic images. Each functional takes the same structure, which r²SCAN+rVV10 in our DFT code relaxed, mostly from a learned potential's proposal. Each element's binding energies are tied to one measured line, so the functionals' agreement on their size shows little, and it's their changes between members that test them. The runs have a frozen core, and on our test molecules r²SCAN's 2p shifts of Al, Si, P and S were on average 6 to 7% larger than all-electron PySCF's, by up to 0.6 eV, and some metals' were off by as large a share or more. A small shift whose initial- and final-state parts nearly cancel can be off by a larger one. A member with unlike atoms of an element gives the sort that its note names. Unless the quantity names an element, that atom can be of another element from one member to the next, as the one that binds comes first. Outside metals each face has its own zero, its vacuum level, so a change of binding energy between faces includes that of their potentials, and spectra wouldn't show it as it stands. Members can differ in their site and coverage, and their own records have the known errors."], "members": [{"member": "AlCl3", "note": "2p3/2 of Al in AlCl3, bonded to 3 Cl, and to 2 N of the surface; its sort is unchecked against measurements", "r²SCAN": 78.44, "HSE06": 78.38, "PBEsol": 78.17}, {"member": "AlMe2Cl", "note": "2p3/2 of Al in AlMe2Cl, bonded to 2 C and Cl, and to N of the surface; its sort is unchecked against measurements", "r²SCAN": 77.35, "HSE06": 77.29, "PBEsol": 77.19}, {"member": "AlMe3", "note": "2p3/2 of Al in AlMe3, bonded to 3 C, and to N of the surface; its sort is unchecked against measurements", "r²SCAN": 76.25, "HSE06": 76.17, "PBEsol": 76.15}], "agreement": {"margin": 0.1, "all methods": {"on_each_member's_sign": {"agree": 3, "disagree": 0}, "on_each_pair's_order": {"agree": 3, "disagree": 0}}, "HSE06 against r²SCAN": {"on_each_member's_sign": {"agree": 3, "disagree": 0}, "on_each_pair's_order": {"agree": 3, "disagree": 0}, "mean_difference": -0.0667, "mean_absolute_difference_as_percent_of_the_mean_size": 0.1, "mean_absolute_difference_in_changes_between_members_as_percent_of_their_mean_size": 0.9}, "PBEsol against r²SCAN": {"on_each_member's_sign": {"agree": 3, "disagree": 0}, "on_each_pair's_order": {"agree": 3, "disagree": 0}, "mean_difference": -0.177, "mean_absolute_difference_as_percent_of_the_mean_size": 0.2, "mean_absolute_difference_in_changes_between_members_as_percent_of_their_mean_size": 7.8}}}, {"quantity": "shift of the named atom's line from the free molecule's, in eV", "methods_and_checks": ["Plane-wave PAW DFT in VASP 6.6.1, as the difference of total energies with and without a core hole, corrected on a surface for the hole's periodic images. Each functional takes the same structure, which r²SCAN+rVV10 in our DFT code relaxed, mostly from a learned potential's proposal. Each element's binding energies are tied to one measured line, so the functionals' agreement on their size shows little, and it's their changes between members that test them. The runs have a frozen core, and on our test molecules r²SCAN's 2p shifts of Al, Si, P and S were on average 6 to 7% larger than all-electron PySCF's, by up to 0.6 eV, and some metals' were off by as large a share or more. A small shift whose initial- and final-state parts nearly cancel can be off by a larger one. A member with unlike atoms of an element gives the sort that its note names. Unless the quantity names an element, that atom can be of another element from one member to the next, as the one that binds comes first. Outside metals each face has its own zero, its vacuum level, so a change of binding energy between faces includes that of their potentials, and spectra wouldn't show it as it stands. Members can differ in their site and coverage, and their own records have the known errors."], "members": [{"member": "AlCl3", "note": "2p3/2 of Al in AlCl3, bonded to 3 Cl, and to 2 N of the surface; counted from free AlCl3's Al bonded to 3 Cl; its sort is unchecked against measurements", "r²SCAN": -4.2, "HSE06": -4.26, "PBEsol": -4.24}, {"member": "AlMe2Cl", "note": "2p3/2 of Al in AlMe2Cl, bonded to 2 C and Cl, and to N of the surface; counted from free AlMe2Cl's Al bonded to 2 C and Cl; its sort is unchecked against measurements", "r²SCAN": -3.1, "HSE06": -3.14, "PBEsol": -3.17}, {"member": "AlMe3", "note": "2p3/2 of Al in AlMe3, bonded to 3 C, and to N of the surface; counted from free AlMe3's Al bonded to 3 C; its sort is unchecked against measurements", "r²SCAN": -3.09, "HSE06": -3.13, "PBEsol": -3.16}], "agreement": {"margin": 0.1, "all methods": {"on_each_member's_sign": {"agree": 3, "disagree": 0}, "on_each_pair's_order": {"agree": 2, "disagree": 0, "too_close_to_tell": 1}}, "HSE06 against r²SCAN": {"on_each_member's_sign": {"agree": 3, "disagree": 0}, "on_each_pair's_order": {"agree": 2, "disagree": 0, "too_close_to_tell": 1}, "mean_difference": -0.0467, "mean_absolute_difference_as_percent_of_the_mean_size": 1.3, "mean_absolute_difference_in_changes_between_members_as_percent_of_their_mean_size": 1.8}, "PBEsol against r²SCAN": {"on_each_member's_sign": {"agree": 3, "disagree": 0}, "on_each_pair's_order": {"agree": 2, "disagree": 0, "too_close_to_tell": 1}, "mean_difference": -0.06, "mean_absolute_difference_as_percent_of_the_mean_size": 1.7, "mean_absolute_difference_in_changes_between_members_as_percent_of_their_mean_size": 2.7}}}, {"quantity": "Cl 2p3/2 binding energy from the clean face's vacuum level, in eV", "methods_and_checks": ["Plane-wave PAW DFT in VASP 6.6.1, as the difference of total energies with and without a core hole, corrected on a surface for the hole's periodic images. Each functional takes the same structure, which r²SCAN+rVV10 in our DFT code relaxed, mostly from a learned potential's proposal. Each element's binding energies are tied to one measured line, so the functionals' agreement on their size shows little, and it's their changes between members that test them. The runs have a frozen core, and on our test molecules r²SCAN's 2p shifts of Al, Si, P and S were on average 6 to 7% larger than all-electron PySCF's, by up to 0.6 eV, and some metals' were off by as large a share or more. A small shift whose initial- and final-state parts nearly cancel can be off by a larger one. A member with unlike atoms of an element gives the sort that its note names. Unless the quantity names an element, that atom can be of another element from one member to the next, as the one that binds comes first. Outside metals each face has its own zero, its vacuum level, so a change of binding energy between faces includes that of their potentials, and spectra wouldn't show it as it stands. Members can differ in their site and coverage, and their own records have the known errors."], "members": [{"member": "AlCl3", "note": "2p3/2 of Cl in AlCl3, bonded to Al; the mean of 1 at 202.19 and 2 at 202.16 in r²SCAN; its sort is unchecked against measurements", "r²SCAN": 202.17, "HSE06": 202.13, "PBEsol": 202.22}, {"member": "AlMe2Cl", "note": "2p3/2 of Cl in AlMe2Cl, bonded to Al; its sort is unchecked against measurements", "r²SCAN": 202.98, "HSE06": 202.93, "PBEsol": 202.97}], "agreement": {"margin": 0.1, "all methods": {"on_each_member's_sign": {"agree": 2, "disagree": 0}, "on_each_pair's_order": {"agree": 1, "disagree": 0}}, "HSE06 against r²SCAN": {"on_each_member's_sign": {"agree": 2, "disagree": 0}, "on_each_pair's_order": {"agree": 1, "disagree": 0}, "mean_difference": -0.045, "mean_absolute_difference_as_percent_of_the_mean_size": 0.0, "mean_absolute_difference_in_changes_between_members_as_percent_of_their_mean_size": 1.2}, "PBEsol against r²SCAN": {"on_each_member's_sign": {"agree": 2, "disagree": 0}, "on_each_pair's_order": {"agree": 1, "disagree": 0}, "mean_difference": 0.02, "mean_absolute_difference_as_percent_of_the_mean_size": 0.0, "mean_absolute_difference_in_changes_between_members_as_percent_of_their_mean_size": 7.4}}}, {"quantity": "shift from the substrate's own line, of a surface atom that the species has changed, in eV", "methods_and_checks": ["Plane-wave PAW DFT in VASP 6.6.1, as the difference of total energies with and without a core hole, corrected on a surface for the hole's periodic images. Each functional takes the same structure, which r²SCAN+rVV10 in our DFT code relaxed, mostly from a learned potential's proposal. Each element's binding energies are tied to one measured line, so the functionals' agreement on their size shows little, and it's their changes between members that test them. The runs have a frozen core, and on our test molecules r²SCAN's 2p shifts of Al, Si, P and S were on average 6 to 7% larger than all-electron PySCF's, by up to 0.6 eV, and some metals' were off by as large a share or more. A small shift whose initial- and final-state parts nearly cancel can be off by a larger one. A member with unlike atoms of an element gives the sort that its note names. Unless the quantity names an element, that atom can be of another element from one member to the next, as the one that binds comes first. Outside metals each face has its own zero, its vacuum level, so a change of binding energy between faces includes that of their potentials, and spectra wouldn't show it as it stands. Members can differ in their site and coverage, and their own records have the known errors."], "members": [{"member": "AlCl3", "note": "1s of surface N bonded to 2 H and Al, and to Al of the species; its sort is unchecked against measurements", "r²SCAN": 2.37, "HSE06": 2.33, "PBEsol": 2.21}, {"member": "AlMe2Cl", "note": "1s of surface N bonded to 2 H and Al, and to Al of the species; its sort is unchecked against measurements", "r²SCAN": 1.8, "HSE06": 1.78, "PBEsol": 1.65}, {"member": "AlMe3", "note": "1s of surface N bonded to 2 H and Al, and to Al of the species; its sort is unchecked against measurements", "r²SCAN": 1.92, "HSE06": 1.87, "PBEsol": 1.76}], "agreement": {"margin": 0.1, "all methods": {"on_each_member's_sign": {"agree": 3, "disagree": 0}, "on_each_pair's_order": {"agree": 2, "disagree": 0, "too_close_to_tell": 1}}, "HSE06 against r²SCAN": {"on_each_member's_sign": {"agree": 3, "disagree": 0}, "on_each_pair's_order": {"agree": 2, "disagree": 0, "too_close_to_tell": 1}, "mean_difference": -0.0367, "mean_absolute_difference_as_percent_of_the_mean_size": 1.8, "mean_absolute_difference_in_changes_between_members_as_percent_of_their_mean_size": 5.3}, "PBEsol against r²SCAN": {"on_each_member's_sign": {"agree": 3, "disagree": 0}, "on_each_pair's_order": {"agree": 3, "disagree": 0}, "mean_difference": -0.157, "mean_absolute_difference_as_percent_of_the_mean_size": 7.7, "mean_absolute_difference_in_changes_between_members_as_percent_of_their_mean_size": 1.8}}}, {"quantity": "C 1s binding energy from the clean face's vacuum level, in eV", "methods_and_checks": ["Plane-wave PAW DFT in VASP 6.6.1, as the difference of total energies with and without a core hole, corrected on a surface for the hole's periodic images. Each functional takes the same structure, which r²SCAN+rVV10 in our DFT code relaxed, mostly from a learned potential's proposal. Each element's binding energies are tied to one measured line, so the functionals' agreement on their size shows little, and it's their changes between members that test them. The runs have a frozen core, and on our test molecules r²SCAN's 2p shifts of Al, Si, P and S were on average 6 to 7% larger than all-electron PySCF's, by up to 0.6 eV, and some metals' were off by as large a share or more. A small shift whose initial- and final-state parts nearly cancel can be off by a larger one. A member with unlike atoms of an element gives the sort that its note names. Unless the quantity names an element, that atom can be of another element from one member to the next, as the one that binds comes first. Outside metals each face has its own zero, its vacuum level, so a change of binding energy between faces includes that of their potentials, and spectra wouldn't show it as it stands. Members can differ in their site and coverage, and their own records have the known errors."], "members": [{"member": "AlMe2Cl", "note": "1s of C in AlMe2Cl, bonded to 3 H and Al; the mean of 1 at 287.41 and 1 at 287.60 in r²SCAN; its sort is unchecked against measurements", "r²SCAN": 287.5, "HSE06": 287.53, "PBEsol": 287.55}, {"member": "AlMe3", "note": "1s of C in AlMe3, bonded to 3 H and Al; the mean of 1 at 287.04 and 2 at 287.21 in r²SCAN; its sort is unchecked against measurements", "r²SCAN": 287.15, "HSE06": 287.17, "PBEsol": 287.21}], "agreement": {"margin": 0.1, "all methods": {"on_each_member's_sign": {"agree": 2, "disagree": 0}, "on_each_pair's_order": {"agree": 1, "disagree": 0}}, "HSE06 against r²SCAN": {"on_each_member's_sign": {"agree": 2, "disagree": 0}, "on_each_pair's_order": {"agree": 1, "disagree": 0}, "mean_difference": 0.025, "mean_absolute_difference_as_percent_of_the_mean_size": 0.0, "mean_absolute_difference_in_changes_between_members_as_percent_of_their_mean_size": 2.9}, "PBEsol against r²SCAN": {"on_each_member's_sign": {"agree": 2, "disagree": 0}, "on_each_pair's_order": {"agree": 1, "disagree": 0}, "mean_difference": 0.055, "mean_absolute_difference_as_percent_of_the_mean_size": 0.0, "mean_absolute_difference_in_changes_between_members_as_percent_of_their_mean_size": 2.9}}}]}